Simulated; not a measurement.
{"formula": "Cs5Nb2S4Cl9", "space_group": "Immm", "property": "point defect", "of": {"defect": "Nb vacancy"}, "method": {"name": "HSE06 supercell at one k-point, with the atoms held where r²SCAN+rVV10 left them after a search in PBEsol, and corrected for its size", "program": "VASP 6.6.1, with our DFT code for the band gap and the permittivities, and pydefect 0.10.1 for the correction", "known_error": "This sort of defect wasn't checked systematically, but donors' levels deeper than 0.1 eV were 0.3 eV from measured ones on average, and anion vacancies' 0.5 eV; it binds localised holes less deeply than our study in r²SCAN, by up to 2 eV in the widest gaps."}, "notes": ["Charges from +3 to −3 were calculated, in a supercell of 60 atoms whose images lie 10.3 Å apart. There, at one mean-value k-point, away from Γ, VASP relaxed 13 defect structures with PBEsol, and then, with r²SCAN+rVV10, the best at each charge that the defect held. A relaxation stops, often at its first step in the second functional, once it is predicted to gain under 4 meV more in the first or 8 meV in the second, and that gain is counted. One that runs out of steps may have up to 50 meV left. The size correction (after Kumagai and Oba) uses a static permittivity of 5.6 to 6.2 by axis.", "Only the nearest neighbours are listed, so longer bonds may be left out.", "The remaining notes are on the crystal's structure and ground state.", "The gap in r²SCAN+rVV10 is typically 20 to 30% too narrow, by our tests."], "caution": "Some of these results are doubtful; see the notes after them.", "structure": {"cell": {"a": 7.167, "b": 10.336, "c": 16.25}, "sites": [["Cs", "2a", 0, 0, 0], ["Cs", "8l", 0, 0.2798, 0.3369], ["Nb", "4j", 0.5, 0, 0.4106], ["S", "8n", 0.2475, 0.4029, 0], ["Cl", "2b", 0, 0.5, 0.5], ["Cl", "8l", 0, 0.254, 0.1295], ["Cl", "8m", 0.2596, 0, 0.2962]], "relaxed_in": "r²SCAN+rVV10", "starting_structure": "a calculated one from the Materials Project"}, "values": {"host_band_gap_eV": 2.69, "stable_charges": [0, -1, -2, -3], "further_charges_may_be_stable": true, "transition_levels": [{"charges": "0/-1", "above_valence_band_eV": null, "below_conduction_band_eV": null}, {"charges": "-1/-2", "above_valence_band_eV": 1.41, "below_conduction_band_eV": 1.27}, {"charges": "-2/-3", "above_valence_band_eV": 1.97, "below_conduction_band_eV": 0.71}]}, "ground_state": {"method": "r²SCAN+rVV10", "program": "our DFT code", "energy_above_hull_meV_per_atom": 0, "magnetic_order": "none"}, "notes_on_the_results": {"notes": ["VASP then ran HSE06 on four of the defect's structures and on the perfect cell, with the atoms held. Those are the states that were stable in r²SCAN or might become so, and the hybrid hasn't tested any other charge. The valence-band top is the perfect cell's highest level, moved by r²SCAN's step from its k-point to the true top, and the gap of 2.7 eV is HSE06's by our DFT code.", "As the Fermi level rises through the gap, the defect's charge goes from 0 to −1, then −2, then −3. (0/−1) isn't settled: at a charge of 0, the study in r²SCAN, with self-interaction taken out, traps its hole, and the hybrid binds it less than that study does, and by under 0.6 eV if at all, on a structure from that study. (−1/−2) lies 1.41 eV above the valence-band top and 1.27 eV below the conduction-band bottom. (−2/−3) lies 1.97 eV above the valence-band top and 0.71 eV below the conduction-band bottom. It isn't known whether the defect can turn positive.", "Counting from the valence-band top, the study from r²SCAN+rVV10's energies, in the same gap, has (0/−1) at 0.79 eV; (−1/−2) at 1.39 eV; (−2/−3) at 2.02 eV. That study's energy at a charge of 0 isn't plain r²SCAN's, whose self-interaction tends to spread a carrier. The trapped hole's energy is taken from its orbital, as calculated in the same structure without that carrier.", "At a charge of −1, one S atom nearby moves 1.1 Å towards the site, and then has 2 S at 1.97 to 2.37 Å, while one other S atom moves 1.0 Å towards the site. At a charge of −2, with one unpaired electron and 86% of the atoms' spin on four S, one Cl atom nearby moves 1.3 Å away from the site, and then has 5 Cs at 3.33 to 3.63 Å and 3 Cl at 3.44 to 3.47 Å, while one other Cl atom moves 1.3 Å away from the site. At a charge of −3, one Cl atom nearby moves 1.3 Å away from the site, and then has 5 Cs at 3.32 to 3.60 Å and 3 Cl at 3.40 to 3.49 Å, while one other Cl atom moves 1.3 Å away from the site.", "With self-interaction taken out, the study in r²SCAN traps a hole 0.79 eV from the valence-band top, at a charge of 0. Methods can differ by half an eV or more on such a carrier, even on one structure.", "These further numbers aren't settled. A state at a charge of 0 isn't counted, since a carrier is bound less than in r²SCAN with its self-interaction taken out. If it is counted, then by HSE06's own states, at 0, −1, −2 and −3, (0/−1) lies 0.47 eV above the valence-band top. The energy of so spread a hole depends on the cell. At its one k-point, the perfect crystal's highest filled level lies 0.04 eV below the valence-band top, and the hole gains up to 0.07 eV by exchange with itself.", "No starting structure put a second hole into the first one's distortion, so a state with two may lie lower than any here, which would deepen its level or add one.", "The study in r²SCAN has these doubts, which the hybrid hasn't tested. Two or more of the vacancy's holes can bond the anions around it in many ways, and the search began from few of those. In our tests on cations' vacancies a wider one lowered some states by over 1 eV, and changed the stable charges of 25 of 38, mostly by adding a positive one low in the gap. So at the charges that hold that many holes the energy may be too high, and a stable charge or a level may be missing or wrong.", "In the study in r²SCAN, the last electron at a charge of −3 is bound hardly more deeply, if at all, than one that traps itself in the perfect crystal, which gains 0.69 eV with its self-interaction avoided. So it may belong or pass to the host, and that charge may not be stable. HSE06 often makes so wide a gap too narrow, by a few tenths of an eV or, in the widest, by over 2 eV, so levels may lie further from one edge or both than is given, and one just inside the true gap may be missed."]}, "run_times": {"this_property": ["Our DFT code, r²SCAN single point, 2 runs (20 atoms): 14 s (24 k-points) and 35 s (72 k-points) on 4 vCPUs (AMD EPYC).", "Our DFT code, r²SCAN single point with band energies, 2 runs (20 atoms, 24 k-points): 12 s (bands at 24 k-points) and 25 s (bands at 35 k-points) on 16 vCPUs (AMD EPYC).", "Our DFT code, HSE06 single point (20 atoms, 32 k-points): 1.7 min on 32 vCPUs (Intel Xeon).", "Our DFT code, r²SCAN single point with band energies (20 atoms, 45 k-points, bands at 4 k-points): 16 s on 4 vCPUs (AMD EPYC).", "Our DFT code, r²SCAN DFPT Γ-point phonons, permittivity and Born charges with their ground state (20 atoms, 24 k-points, further k-points of its own for the field's response): 68 s on 16 vCPUs (AMD EPYC).", "pydefect, finite-size charge corrections, 30 runs: 2 to 3 s each on 4 vCPUs (AMD EPYC), summing to 76 s.", "Its runs, timed or not, include those on the perfect crystal, and the semilocal search for the defect's structures."]}}